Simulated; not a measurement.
{"formula": "Na6GeI8", "space_group": "Fm-3m", "property": "spin–orbit splittings at the band edges", "method": {"name": "r²SCAN with spin–orbit coupling", "program": "dft", "known_error": "In our tests on 11 semiconductors with no atom heavier than tellurium, r²SCAN's split-off energies were typically 5% under the measured ones (in Carrier and Wei, arXiv:cond-mat/0403409), while its gaps are usually too narrow, and its spin splittings have had only one test against measurement (Sakano et al., arXiv:1205.3005)."}, "notes": ["The bands, and so the gap, were made self-consistent with spin–orbit coupling, with no atom moved.", "The crystal has an inversion, which with time reversal keeps every level twofold, so no band's spins are split.", "The remaining notes are on the crystal's structure and ground state.", "The gap of a halide in r²SCAN+rVV10 is typically 25 to 35% too narrow, by our tests."], "structure": {"cell": {"a": 12.7}, "sites": [["Na", "24d", 0, 0.25, 0.25], ["Ge", "4a", 0, 0, 0], ["I", "8c", 0.25, 0.25, 0.25], ["I", "24e", 0.2397, 0, 0]], "relaxed_in": "r²SCAN+rVV10", "starting_structure": "a calculated one from the Alexandria database"}, "values": {"r²SCAN_gap_without_the_coupling_eV": 3.14, "r²SCAN_gap_with_the_coupling_eV": 3.06, "valence_top_at": "W", "conduction_bottom_at": "L", "valence_spin_splitting_meV": 0, "valence_spin_splitting_coefficient_α_eV_Å": 0, "conduction_spin_splitting_meV": 0, "conduction_spin_splitting_coefficient_α_eV_Å": 0}, "ground_state": {"method": "r²SCAN+rVV10", "program": "dft", "energy_above_hull_meV_per_atom": 7, "magnetic_order": "none"}, "notes_on_the_results": {"notes": ["Without the coupling, neither edge is a threefold level that lies clear of the other bands, so no split-off energy is given."]}, "run_times": {"this_property": ["r²SCAN single point, 2 runs (15 atoms): 5 s (3×3×3 k-mesh) and 21 s (5×5×5 k-mesh) on 4 vCPUs (Intel Xeon).", "r²SCAN single point with band energies, 2 runs (15 atoms, 3×3×3 k-mesh): 16 s (bands at 22 k-points) and 19 s (bands at 21 k-points) on 4 vCPUs (Intel Xeon).", "r²SCAN+SOC single point with band energies (15 atoms, 3×3×3 k-mesh, with a search for the band edges over many further k-points): 14 s on 16 vCPUs (Intel Xeon).", "Together these used 7.8 vCPU-minutes."]}}